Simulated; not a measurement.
{"formula": "GdCu2", "space_group": "Imma", "property": "magnetic moments under pressure", "method": {"name": "r²SCAN, from cells of slightly less and more volume with the shape and atoms relaxed, at 0 K", "program": "dft", "known_error": "In our tests of r²SCAN on three strongly magnetic metals, the net moment's fall with pressure was within 12% of the measured one in two of them, but three times too small in YFe₂, and in 29 crystals whose d ln m/d ln V was 1 or more, another meta-GGA found no magnetic order in half, and typically differed by a factor of two in the rest."}, "notes": ["The remaining notes are on the crystal's structure and ground state.", "r²SCAN can choose the wrong magnetic order in a metal."], "caution": "The crystal's structure or ground state is in some doubt; see the notes after the results.", "structure": {"cell": {"a": 4.282, "b": 6.887, "c": 7.292}, "sites": [["Gd", "4e", 0, 0.25, 0.0432], ["Cu", "8h", 0, 0.0536, 0.665]], "relaxed_in": "r²SCAN", "starting_structure": "a calculated one from the Materials Project"}, "values": {"log_moment_slope_with_log_volume": 0.0, "hydrostatic_bulk_modulus_GPa": 80.8}, "ground_state": {"method": "r²SCAN", "program": "dft", "energy_above_hull_meV_per_atom": 0, "magnetic_order": "antiferromagnetic"}, "notes_on_the_results": {"notes": ["With 2% less and more volume (steps of 0.02 in ln V), and the shape and atoms relaxed, in the same magnetic order, the pressure changes by +1.72 and −1.52 GPa, which is a bulk modulus of 80.8 GPa. Each 1% of volume changes a by 0.11%, b by 0.54% and c by 0.35%.", "The integral of the spin density's size, which is 2.49 μB per atom, changes by −0.02% when squeezed and by −0.03% when stretched, so d ln m/d ln V is 0.00.", "The remaining notes are on the crystal's structure and ground state.", "Learned potentials relaxed some other structures of this formula and put them higher, and DFT didn't calculate them, so one may still be lower."]}, "run_times": {"this_property": ["r²SCAN relaxation in a fixed cell, 9 runs (12 atoms, 432 k-points, spin-polarised): from 48 s (1 step) to 2.5 min (4 steps) on 16 vCPUs (AMD EPYC), summing to 14 min."]}}